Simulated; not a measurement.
{"formula": "CaLa3Rh8", "space_group": "R3m", "property": "relaxed structure and formation energy", "method": {"name": "r²SCAN", "program": "dft", "known_error": "On alloys and other crystals with few anions or none in our tests, it missed measured formation enthalpies by 0.05 eV per atom and volumes by 1.5% on average. Its competing phases and elements may have used any of our builds. Put on one zero, their energies agreed within 0.13 meV per atom in nine of ten, but about one magnetic run in fifty ended in another state."}, "notes": ["A learned potential took the relaxation's first steps, and DFT finished it. No distortion of lower symmetry was looked for, except any that an order of spins or orbitals brings, so the crystal may be unstable against one.", "The hull is built from a list of measured and predicted phases of these elements, in the same method. Most of those were relaxed by a learned potential and then loosely by DFT, which in a few left the potential's cell as it was.", "In our tests the cohesive energies of 22 transition metals missed by 0.4 eV per atom on average, and a compound carries its elements' errors in proportion.", "The states at the Fermi level are averaged over about 0.1 eV.", "A label such as La1 counts that element's sites, in the structure's order.", "The formation energy is relative to fcc Ca, double hcp La and fcc Rh.", "Our list of phases has no other structure of this formula, so none was compared."], "values": {"formation_energy_eV_per_atom": -0.663, "energy_above_hull_meV_per_atom": 0, "cohesive_energy_eV_per_atom": 5.45, "band_gap_eV": 0.0, "states_at_fermi_level_per_eV_per_atom": 0.61, "unenhanced_sommerfeld_coefficient_mJ_per_K2_per_mol_of_atoms": 1.44, "density_g_per_cm3": 9.6, "volume_Å3_per_atom": 18.45, "magnetic_order": "none", "dimensions_of_bonding": 3, "is_polar": true, "nearest_neighbours_Å": {"Rh–Rh": 2.68, "La–Rh": 3.1, "Ca–Rh": 3.14}, "neighbours": {"Ca": "12 Rh (3 at 3.14 and 9 at 3.16 Å) and 4 La (1 at 3.26 and 3 at 3.28 Å)", "La1": "12 Rh (6 at 3.14, 3 at 3.17 and 3 at 3.22 Å), 1 Ca at 3.26 Å and 3 La at 3.33 Å", "La2": "12 Rh (6 at 3.15, 3 at 3.16 and 3 at 3.19 Å) and 4 La (3 at 3.33 and 1 at 3.34 Å)", "La3": "12 Rh (3 at 3.10, 3 at 3.15 and 6 at 3.18 Å), 3 Ca at 3.28 Å and 1 La at 3.34 Å", "Rh1": "6 Rh (3 at 2.68 and 3 at 2.69 Å), 3 La at 3.15 Å and 3 Ca at 3.16 Å [icosahedron]", "Rh2": "6 Rh at 2.71 Å and 6 La (3 at 3.16 and 3 at 3.17 Å) [icosahedron]", "Rh3": "6 Rh at 2.68 to 2.71 Å, 4 La (1 at 3.10, 2 at 3.14 and 1 at 3.19 Å) and 2 Ca at 3.16 Å [icosahedron]", "Rh4": "6 Rh (3 at 2.69, 2 at 2.70 and 1 at 2.71 Å), 1 Ca at 3.14 Å and 5 La (2 at 3.15, 2 at 3.18 and 1 at 3.22 Å) [icosahedron]"}, "lowest_mixture_of_other_formulas": [{"formula": "LaRh2", "space_group": "Fd-3m", "share_of_atoms": 0.5, "formation_energy_eV_per_atom": -0.731, "structure_is_from": "the Materials Project"}, {"formula": "CaLaRh4", "space_group": "F-43m", "share_of_atoms": 0.5, "formation_energy_eV_per_atom": -0.591, "structure_is_from": "Alexandria"}], "energy_above_that_mixture_meV_per_atom": -2}, "structure": {"cell": {"a": 5.388, "c": 26.419}, "sites": [["Ca", "3a", 0, 0, 0], ["La", "3a", 0, 0, 0.1236], ["La", "3a", 0, 0, 0.5016], ["La", "3a", 0, 0, 0.6279], ["Rh", "3a", 0, 0, 0.3133], ["Rh", "3a", 0, 0, 0.8132], ["Rh", "9b", 0.1662, 0.8338, 0.3961], ["Rh", "9b", 0.1668, 0.8332, 0.897]], "relaxed_in": "r²SCAN", "before_relaxation": {"source": "a calculated one from the Alexandria database", "space_group": "R3m", "cell": {"a": 5.418, "c": 26.701}, "sites": [["Ca", "3a", 0, 0, 0], ["La", "3a", 0, 0, 0.1238], ["La", "3a", 0, 0, 0.5012], ["La", "3a", 0, 0, 0.6277], ["Rh", "3a", 0, 0, 0.3133], ["Rh", "3a", 0, 0, 0.8132], ["Rh", "9b", 0.1663, 0.8337, 0.3962], ["Rh", "9b", 0.1668, 0.8332, 0.8968]]}}, "notes_on_the_results": {"notes": ["The relaxed crystal is itself among the listed phases, one from Alexandria.", "No lower state came from starting with parallel spins."]}, "run_times": {"relaxation_and_ground_state": ["The learned potential PET-MAD, first guess at the structure, which DFT may not use (12 atoms): 10 s on 4 vCPUs (Intel Xeon).", "r²SCAN single point, 5 runs (12 atoms): from 16 s (196 k-points, light settings) to 42 s (500 k-points) on 4 vCPUs (AMD EPYC), summing to 2.7 min.", "r²SCAN relaxation, 2 runs (12 atoms): 13 s (196 k-points, 5 steps) and 21 s (500 k-points, 4 steps) on 16 vCPUs (AMD EPYC).", "r²SCAN single point with band energies (12 atoms, 242 k-points, bands at 98 k-points): 16 s on 16 vCPUs (AMD EPYC).", "Together these used 25 vCPU-minutes."]}}